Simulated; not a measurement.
{"formula": "Ba2Pt4SnAs3", "space_group": "P-4m2", "property": "optical response and colour of a metal", "method": {"name": "r²SCAN", "program": "dft", "known_error": "In our tests on 21 metals, its reflectance near 633 nm missed the measured one by 4 percentage points in the median, but by 19 to 28 in copper, TiN and AuAl₂, and in an earlier test by 38 in VN."}, "notes": ["The spectrum is that of independent particles, without local fields or spin–orbit coupling. The free electrons' damping isn't calculated, but taken as 0.1 eV. The transitions between bands are smeared by 0.1 eV, and their lifetimes, which would smooth peaks and dips, are left out.", "A reflectance is a flat surface's at normal incidence, and the colour is that of its mirror reflection in daylight. They and ε are means over polarisations. The film is free-standing and has that mean ε, and the sunlight is AM1.5G. The sphere is far smaller than the wavelength, and a value for a range is a mean over photon energy.", "The lowest plasmon is taken as the first energy at which ε₁ rises through zero with an ε₂ under 2, or under 5 if that zero is sharp. The strongest peak of energy loss can lie far higher. Over 8 eV ε₁ often grazes zero, so the plasmon can be many eV wide, and another zero could have counted. Its energy hasn't been tested against measurement."], "structure": {"cell": {"a": 4.604, "c": 10.291}, "sites": [["Ba", "2g", 0, 0.5, 0.2437], ["Pt", "1a", 0, 0, 0], ["Pt", "1b", 0.5, 0.5, 0], ["Pt", "2g", 0, 0.5, 0.6293], ["Sn", "1c", 0.5, 0.5, 0.5], ["As", "1d", 0, 0, 0.5], ["As", "2g", 0, 0.5, 0.8808]], "relaxed_in": "r²SCAN", "starting_structure": "a calculated one from the Alexandria database"}, "values": {"unscreened_plasma_energy_of_free_electrons_eV": 3.93, "least_unscreened_plasma_energy_over_polarisations_eV": 2.48, "polarisation_of_plasmon_and_onset": "across c", "lowest_plasmon_eV": 12.62, "interband_onset_eV": null, "reflectance_percent": {"450 nm": 37, "550 nm": 49, "633 nm": 49, "650 nm": 50}, "permittivity_at_633_nm": {"ε1": -2.4, "ε2": 12}, "interband_ε2": {"0.5 eV": 81, "0.75 eV": 29, "1 eV": 21, "1.25 eV": 18, "1.5 eV": 18, "2 eV": 12, "3 eV": 8.0, "5 eV": 8.0}, "plasmonic_quality_−ε1/ε2_at_633_nm": 0.2, "colour_CIELAB": {"L*": 74, "a*": -1, "b*": 11, "C*": 11}, "sunlight_absorbed_by_an_opaque_piece_percent": 45, "daylight_through_a_10_nm_film_percent": 38, "width_of_hyperbolic_range_eV": 0.0, "absorption_of_a_small_sphere_in_water_um2_per_um3": {"400 to 700 nm": 23, "700 to 1350 nm": 7.6}, "mean_interband_ε2_from_800_to_2500_nm": 28}, "ground_state": {"method": "r²SCAN", "program": "dft", "energy_above_hull_meV_per_atom": 123, "magnetic_order": "none"}, "notes_on_the_results": {"notes": ["The free electrons' plasma energy is 3.93 eV (4.5 across c and 2.5 along c). The plasmon is given for light polarised across c, where the crystal conducts best. That polarisation's ε₁ first rises through zero at 1.95 eV, but with an ε₂ of 11 that is too damped to count as a plasmon. The lowest zero that is sharp, or has little loss, is the plasmon at 12.62 eV. By axis, the lowest plasmons are: none under 8 eV (a zero at 1.95 eV is too damped) across c and 2.48 eV (a zero at 0.22 eV is too damped) along c.", "Up to 8 eV, the mean ε₂ of the transitions between bands has a local peak of 8.2 at 5.9 eV. For light polarised across c, the ε₂ of the transitions between bands is already over 1 at 0.3 eV, the lowest energy that is looked at, so no onset is given. A clear window, in which it stays under 1 just above the plasmon, is looked for only where the plasmon lies under 5 eV.", "At 633 nm, by axis, ε is 0.22 + 11i across c and −7.5 + 14i along c. Depending on the polarisation, it reflects 43% across c and 61% along c, a contrast of 18 points.", "Between 0.5 and 5 eV, a small sphere of it in water absorbs with its most prominent peak at 2.38 eV, where its cross-section for each volume is 28 μm² per μm³ and ε is −1.9 + 4.8i for the polarisation that absorbs most. By 5 eV that cross-section has risen further, to 42. The sphere's plasmon needs ε₁ near −3.5 and a small ε₂.", "From 6.56 eV to 7.53 eV, ε₁ is negative for one polarisation and positive for another, and that is the widest of several such stretches. But to count as hyperbolic it has to be larger in size than ε₂ in both, and no such range is 0.05 eV wide. Within that stretch it comes nearest at 7.43 eV, where ε is −1.1 + 7.0i across c and 1.1 + 7.6i along c."]}, "run_times": {"this_property": ["r²SCAN single point with independent-particle optics (10 atoms, 294 k-points, 147-point k-mesh for the optics, 170 bands, k·p interpolation between the k-points): 3.1 min on 4 vCPUs (Intel Xeon)."]}}